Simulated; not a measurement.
{"material": "amorphous Zn₆₅In₃₅ oxide", "family": "amorphous oxide semiconductors", "design": {"base": "Zn", "second": "In", "second_percent": 35, "third": null, "third_percent": 0, "fourth": null, "fourth_percent": 0}, "nominal_atomic_percent": {"In": 16.09, "O": 54.02, "Zn": 29.89}, "method": "One cell of this glass, which learned potentials quenched from the melt and DFT then relaxed. One cell's values scatter about the glass's. Springs kept the hot anions from pairing. So fast a quench leaves more disorder than a real glass has, and the composition may really crystallise or unmix. VASP then calculated the cells in r²SCAN+rVV10 at one k-point, without spin. A cell counts as relaxed if no force is over 0.15 eV/Å. A learned potential proposes how the ions follow a strain or a field, and directions in which it slides are pinned. That can leave one cell's modulus a fifth too high. The moduli are Voigt's averages, an upper bound. Neighbours are counted within 1.32 times the cation's usual distance to its three nearest anions, and their means are over the cations. The mean bond length averages each kind of bond's median. The formation energy is from the elements' crystals and molecules, whose runs had their own cutoff and k-meshes, with no correction. The electrons' responses are plain r²SCAN's. ε∞ is from our DFT code, by perturbation theory on a 3×3×3 mesh, with the cells as VASP had relaxed them. The ions' part of κ is VASP's, with Born charges from a finite field at one k-point. The spectrum is VASP's, of independent electrons on a 3×3×3 mesh, with the empty bands raised by HSE06's shift. Tauc's line is fitted where α is 30,000 to 200,000 per cm, and no gap is given where it ends well below the cells' lowest transitions. The index is at 633 nm, from our DFT code's ε∞, with that spectrum's dispersion.", "check_against_measurements": {"summary": "Against measurements on dense films and bulk glasses of oxides and oxynitrides, this method's mean error, and its root-mean-square error in a change, were: density 1% low and 5% (45 cases); Young's modulus 18% low and 21% (29 cases); index 1% high and 3% (34 cases); dielectric constant κ 3% low and 37% (76 cases); Tauc gap 13% low and 23% (31 cases, and 1 with no value). Over amorphous materials of all sorts, they were 1% high and 2% for 50 bond lengths, and 1% high and 13% for 53 coordination numbers. No formation energy or thermal conductivity was compared. Those cases had ε∞ from VASP's finite field at one k-point, so the index and κ with our DFT code's ε∞ haven't been compared with measurements.", "properties": {"density": {"bar": "met", "least_change_taken_as_resolved": "12%"}, "Young's modulus": {"bar": "missed, with an error in a change of 21% (23% among films), against a bar of 11% and 64% for predicting no change", "least_change_taken_as_resolved": "26%"}, "refractive index": {"bar": "missed, with an error in a change of 4.1% among films, against a bar of 3.5% and 19% for predicting no change", "least_change_taken_as_resolved": "7%"}, "dielectric constant κ": {"bar": "missed, with an error in a change of 37% (45% among films), against a bar of 15% and 90% for predicting no change", "least_change_taken_as_resolved": "57%"}, "mean bond length": {"bar": "missed, with an error in a change of 2.7% among films, against a bar of 2% and 22% for predicting no change", "least_change_taken_as_resolved": "4%"}, "mean coordination number": {"bar": "missed, with an error in a change of 13% (15% among films), against a bar of 10% and 69% for predicting no change", "least_change_taken_as_resolved": "17%"}}}, "atoms_in_the_cell": {"In": 16, "O": 53, "Zn": 29}, "density_g_per_cm3": 6.194, "mean_coordination": 4.622, "mean_bond_length_angstrom": 2.053, "formation_energy_ev_per_atom": -1.628, "static_dielectric_constant": 14.246, "refractive_index": 2.254, "electronic_dielectric_constant": 4.584, "hse06_gap_between_levels_at_gamma_ev": 2.058, "failures": ["It gave no elastic constants. They came out unstable, which this method's noise can cause."], "structure_from_the_learned_potential": {"cubic_cell_side_angstrom": 10.756, "positions_angstrom": {"In": [[1.843, 7.133, 7.321], [0.609, 9.187, 4.529], [10.683, 1.269, 6.066], [9.167, 3.584, 0.773], [2.941, 3.449, 1.624], [5.058, 7.338, 7.961], [6.003, 2.615, 0.99], [8.699, 1.27, 3.375], [0.743, 2.034, 9.177], [7.9, 8.013, 2.66], [2.945, 1.194, 4.523], [6.744, 4.351, 8.623], [2.643, 4.755, 9.357], [4.351, 4.302, 6.397], [4.324, 8.378, 4.617], [7.912, 9.293, 5.784]], "O": [[0.687, 5.836, 8.732], [1.839, 4.67, 2.965], [6.351, 10.082, 6.765], [0.883, 10.076, 2.615], [4.144, 2.207, 0.06], [4.911, 3.739, 2.459], [5.625, 5.875, 6.624], [6.794, 1.225, 4.437], [7.024, 4.2, 4.905], [9.644, 2.841, 9.663], [1.674, 10.656, 5.781], [8.492, 4.907, 7.516], [6.82, 6.485, 8.945], [5.151, 8.674, 9.528], [2.329, 2.971, 8.141], [2.492, 5.35, 6.105], [8.092, 7.191, 5.564], [7.527, 0.036, 9.646], [10.231, 0.542, 8.022], [8.553, 10.358, 2.151], [4.089, 10.321, 4.054], [3.037, 9.416, 0.622], [7.195, 2.393, 7.501], [2.749, 1.529, 2.425], [7.212, 3.659, 10.498], [3.671, 8.293, 6.609], [10.362, 2.348, 2.178], [9.445, 2.485, 4.861], [1.655, 3.756, 0.043], [4.751, 6.323, 0.623], [1.631, 7.012, 0.96], [6.52, 8.896, 4.005], [10.383, 8.743, 10.543], [7.546, 8.415, 0.617], [1.432, 2.517, 5.0], [5.696, 0.549, 1.559], [1.584, 9.08, 8.306], [9.589, 10.357, 5.099], [7.12, 6.115, 2.851], [9.833, 5.531, 0.758], [4.664, 3.988, 8.476], [4.496, 2.467, 5.452], [9.945, 7.918, 3.178], [10.022, 5.14, 3.775], [4.595, 6.359, 4.069], [8.79, 8.605, 7.868], [7.739, 2.935, 2.294], [0.251, 7.752, 6.08], [3.261, 6.646, 8.893], [10.594, 3.123, 7.217], [2.284, 7.891, 3.913], [4.33, 0.552, 7.908], [1.35, 0.722, 10.603]], "Zn": [[10.536, 9.362, 7.687], [0.942, 1.063, 1.704], [0.271, 3.45, 3.732], [10.151, 9.299, 1.637], [1.445, 3.779, 6.49], [3.499, 7.627, 10.689], [5.262, 5.72, 2.319], [5.863, 10.242, 8.661], [0.149, 6.779, 10.418], [3.999, 2.124, 8.887], [8.481, 1.463, 8.689], [2.974, 10.089, 7.259], [6.532, 6.124, 4.899], [2.653, 5.939, 4.135], [10.066, 4.492, 8.511], [6.243, 7.249, 10.633], [3.733, 0.434, 0.968], [2.122, 8.545, 2.092], [8.216, 4.575, 3.363], [9.859, 6.68, 4.874], [8.219, 6.796, 7.537], [5.956, 1.208, 6.392], [0.42, 5.853, 2.143], [8.603, 9.058, 9.739], [1.434, 9.62, 10.166], [5.86, 10.665, 3.403], [8.335, 3.416, 6.174], [5.89, 2.926, 4.006], [7.161, 10.39, 0.752]]}}, "structure_relaxed_by_dft": {"cubic_cell_side_angstrom": 10.709, "positions_angstrom": {"In": [[1.877, 7.106, 7.291], [0.624, 9.153, 4.524], [10.628, 1.294, 6.063], [9.122, 3.605, 0.809], [2.888, 3.505, 1.598], [5.076, 7.476, 7.932], [5.956, 2.588, 0.999], [8.662, 1.195, 3.404], [0.767, 2.073, 9.17], [7.938, 7.922, 2.664], [2.926, 1.198, 4.469], [6.752, 4.323, 8.649], [2.742, 4.731, 9.257], [4.595, 4.441, 6.142], [4.329, 8.302, 4.642], [7.863, 9.277, 5.765]], "O": [[0.721, 5.819, 8.665], [1.741, 4.703, 2.916], [6.219, 9.851, 6.762], [0.873, 10.055, 2.622], [4.148, 2.256, 10.698], [4.848, 3.685, 2.462], [5.66, 6.173, 6.498], [6.757, 1.107, 4.486], [6.738, 4.174, 4.99], [9.595, 2.852, 9.648], [1.648, 10.639, 5.756], [8.431, 4.85, 7.44], [6.805, 6.449, 8.925], [5.167, 8.672, 9.59], [2.378, 2.925, 8.121], [2.584, 5.326, 6.075], [8.139, 7.199, 5.459], [7.507, 0.03, 9.65], [10.187, 0.543, 8.006], [8.521, 10.236, 2.176], [4.047, 10.248, 4.048], [3.054, 9.388, 0.616], [7.125, 2.31, 7.516], [2.738, 1.568, 2.382], [7.177, 3.699, 10.538], [3.604, 8.306, 6.588], [10.262, 2.325, 2.181], [9.327, 2.483, 4.876], [1.652, 3.781, 10.691], [4.679, 6.182, 0.585], [1.632, 7.037, 0.954], [6.472, 8.785, 3.957], [10.318, 8.695, 10.453], [7.508, 8.32, 0.641], [1.398, 2.503, 4.933], [5.642, 0.537, 1.542], [1.585, 9.049, 8.282], [9.534, 10.328, 5.04], [7.096, 6.036, 2.82], [9.76, 5.556, 0.775], [4.72, 4.04, 8.259], [4.437, 2.448, 5.423], [10.011, 7.788, 3.093], [9.882, 5.076, 3.818], [4.538, 6.275, 4.029], [8.722, 8.56, 7.805], [7.65, 2.865, 2.361], [0.28, 7.721, 6.066], [3.307, 6.648, 8.843], [10.655, 3.113, 7.209], [2.284, 7.87, 3.913], [4.345, 0.55, 7.856], [1.373, 0.725, 10.57]], "Zn": [[10.477, 9.311, 7.723], [0.926, 1.078, 1.705], [0.247, 3.456, 3.706], [10.148, 9.248, 1.586], [1.595, 3.718, 6.451], [3.452, 7.565, 10.659], [5.223, 5.654, 2.301], [5.85, 10.244, 8.691], [0.181, 6.723, 10.351], [4.088, 2.185, 8.75], [8.477, 1.439, 8.687], [2.933, 10.09, 7.22], [6.552, 6.217, 4.787], [2.586, 5.91, 4.12], [10.041, 4.494, 8.423], [6.194, 7.154, 10.622], [3.668, 0.487, 0.886], [2.172, 8.552, 2.111], [8.094, 4.466, 3.45], [9.904, 6.597, 4.922], [8.106, 6.752, 7.436], [5.843, 1.117, 6.392], [0.316, 5.999, 2.211], [8.507, 8.944, 9.689], [1.437, 9.565, 10.139], [5.804, 10.562, 3.359], [8.178, 3.35, 6.152], [5.826, 2.775, 3.957], [7.107, 10.283, 0.788]]}}, "run_times": ["melt and quench on the learned potential PET-MAD-S 1.6 (98 atoms): 2,513 s on 16 vCPUs (AMD EPYC).", "r²SCAN response to a field in our DFT code, 4 runs (98 to 100 atoms): 30 to 31 s each on one H100."]}